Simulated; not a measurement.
{"series": "Core levels after a step on α-cristobalite SiO₂(101) with 4.9 single silanols per nm²: MCl₅ binds at O–H and loses Cl as HCl", "what_changes": "the central atom M", "about": "These values are gathered from the members' own records, and the series may have further members that aren't given here. A pair of members is compared in the methods that have both. The methods disagree on it if two put it in opposite orders, each by more than any stated margin, and it's otherwise too close to tell if one is within that margin. Signs are counted likewise. A percentage is null where the mean size is within the margin. Agreement between methods doesn't show that they're right.", "quantities": [{"quantity": "Cl 2p3/2 binding energy from the clean face's vacuum level, in eV", "methods_and_checks": ["Plane-wave PAW DFT in VASP 6.6.1, as the difference of total energies with and without a core hole, corrected on a surface for the hole's periodic images. Each functional takes the same structure, which r²SCAN+rVV10 in our DFT code relaxed, mostly from a learned potential's proposal. Each element's binding energies are tied to one measured line, so the functionals' agreement on their size shows little, and it's their changes between members that test them. The runs have a frozen core, and on our test molecules r²SCAN's 2p shifts of Al, Si, P and S were on average 6 to 7% larger than all-electron PySCF's, by up to 0.6 eV, and some metals' were off by as large a share or more. A small shift whose initial- and final-state parts nearly cancel can be off by a larger one. A member with unlike atoms of an element gives the sort that its note names. Unless the quantity names an element, that atom can be of another element from one member to the next, as the one that binds comes first. Outside metals each face has its own zero, its vacuum level, so a change of binding energy between faces includes that of their potentials, and spectra wouldn't show it as it stands. Members can differ in their site and coverage, and their own records have the known errors."], "members": [{"member": "Mo", "note": "2p3/2 of Cl in Cl4Mo, bonded to Mo; the mean of 2 at 204.84 and 2 at 205.42 in r²SCAN; its sort is unchecked against measurements", "r²SCAN": 205.13, "HSE06": 205.2, "PBEsol": 205.12}, {"member": "Ta", "note": "2p3/2 of Cl in Cl4Ta, bonded to Ta; the mean of 3 at 204.76 and 1 at 205.39 in r²SCAN; its sort is unchecked against measurements", "r²SCAN": 204.92, "HSE06": 204.95, "PBEsol": 204.9}, {"member": "W", "note": "2p3/2 of Cl in Cl4W, bonded to W; the mean of 2 at 204.90 and 2 at 205.63 in r²SCAN; its own record has a doubt; its sort is unchecked against measurements. At least one line's energy was slow to settle, probably as electrons drifted into a level that the hole pulls down, so every functional's value may include some or all of that transfer.", "r²SCAN": 205.26, "HSE06": 205.31, "PBEsol": 205.24}], "agreement": {"margin": 0.1, "all methods": {"on_each_member's_sign": {"agree": 3, "disagree": 0}, "on_each_pair's_order": {"agree": 3, "disagree": 0}}, "HSE06 against r²SCAN": {"on_each_member's_sign": {"agree": 3, "disagree": 0}, "on_each_pair's_order": {"agree": 3, "disagree": 0}, "mean_difference": 0.05, "mean_absolute_difference_as_percent_of_the_mean_size": 0.0, "mean_absolute_difference_in_changes_between_members_as_percent_of_their_mean_size": 11.8}, "PBEsol against r²SCAN": {"on_each_member's_sign": {"agree": 3, "disagree": 0}, "on_each_pair's_order": {"agree": 3, "disagree": 0}, "mean_difference": -0.0167, "mean_absolute_difference_as_percent_of_the_mean_size": 0.0, "mean_absolute_difference_in_changes_between_members_as_percent_of_their_mean_size": 2.9}}}, {"quantity": "shift from the substrate's own line, of a surface atom that the species has changed, in eV", "methods_and_checks": ["Plane-wave PAW DFT in VASP 6.6.1, as the difference of total energies with and without a core hole, corrected on a surface for the hole's periodic images. Each functional takes the same structure, which r²SCAN+rVV10 in our DFT code relaxed, mostly from a learned potential's proposal. Each element's binding energies are tied to one measured line, so the functionals' agreement on their size shows little, and it's their changes between members that test them. The runs have a frozen core, and on our test molecules r²SCAN's 2p shifts of Al, Si, P and S were on average 6 to 7% larger than all-electron PySCF's, by up to 0.6 eV, and some metals' were off by as large a share or more. A small shift whose initial- and final-state parts nearly cancel can be off by a larger one. A member with unlike atoms of an element gives the sort that its note names. Unless the quantity names an element, that atom can be of another element from one member to the next, as the one that binds comes first. Outside metals each face has its own zero, its vacuum level, so a change of binding energy between faces includes that of their potentials, and spectra wouldn't show it as it stands. Members can differ in their site and coverage, and their own records have the known errors."], "members": [{"member": "Mo", "note": "1s of surface O bonded to Si, and to Mo of the species; its sort is unchecked against measurements", "r²SCAN": 0.62, "HSE06": 0.66, "PBEsol": 0.61}, {"member": "Ta", "note": "1s of surface O bonded to Si, and to Ta of the species; its sort is unchecked against measurements", "r²SCAN": -0.53, "HSE06": -0.52, "PBEsol": -0.5}, {"member": "W", "note": "1s of surface O bonded to Si, and to W of the species; its own record has a doubt; its sort is unchecked against measurements", "r²SCAN": 0.74, "HSE06": 0.78, "PBEsol": 0.75}], "agreement": {"margin": 0.1, "all methods": {"on_each_member's_sign": {"agree": 3, "disagree": 0}, "on_each_pair's_order": {"agree": 3, "disagree": 0}}, "HSE06 against r²SCAN": {"on_each_member's_sign": {"agree": 3, "disagree": 0}, "on_each_pair's_order": {"agree": 3, "disagree": 0}, "mean_difference": 0.03, "mean_absolute_difference_as_percent_of_the_mean_size": 4.8, "mean_absolute_difference_in_changes_between_members_as_percent_of_their_mean_size": 2.4}, "PBEsol against r²SCAN": {"on_each_member's_sign": {"agree": 3, "disagree": 0}, "on_each_pair's_order": {"agree": 3, "disagree": 0}, "mean_difference": 0.01, "mean_absolute_difference_as_percent_of_the_mean_size": 2.6, "mean_absolute_difference_in_changes_between_members_as_percent_of_their_mean_size": 3.1}}}]}